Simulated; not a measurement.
{"formula": "In3AsSe3", "space_group": "Cm", "property": "point defect", "of": {"defect": "Br on Se's site", "site": ["Se", "2a", 0.1847, 0, 0.0887]}, "method": {"name": "r²SCAN+rVV10 supercell at one k-point, searched from several starting structures in PBEsol, corrected for its size, and set against HSE06's band edges", "program": "VASP 6.6.1, with our DFT code for the band edges and the permittivity, and pydefect 0.10.1 for the correction", "known_error": "Twenty donors' levels were 0.15 eV from measured ones on average, but the seven deeper than 0.1 eV were 0.4 off and the worst 1.4; formation energies were 0.5 eV off for Schottky and Frenkel pairs, nearly all in halides, and a like calculation of neutral oxygen vacancies was 0.8 eV off."}, "notes": ["Only the nearest neighbours are listed, so longer bonds may be left out."], "caution": "Some of these results are doubtful; see the notes after them.", "structure": {"cell": {"a": 13.842, "b": 4.151, "c": 7.222, "beta": 100.05}, "sites": [["In", "2a", 0, 0, 0], ["In", "2a", 0.2285, 0, 0.7639], ["In", "2a", 0.488, 0, 0.4961], ["As", "2a", 0.4215, 0, 0.8107], ["Se", "2a", 0.1847, 0, 0.0887], ["Se", "2a", 0.6791, 0, 0.5337], ["Se", "2a", 0.9121, 0, 0.2988]], "relaxed_in": "r²SCAN+rVV10", "starting_structure": "a calculated one from the Materials Project"}, "values": {"stable_charges": null, "transition_levels": null, "formation_energy_with_fermi_level_at_valence_band_top_eV": null, "formation_energy_with_fermi_level_in_mid_gap_eV": null}, "ground_state": {"method": "r²SCAN+rVV10", "program": "our DFT code", "energy_above_hull_meV_per_atom": 18, "magnetic_order": "none"}, "notes_on_the_results": {"notes": ["Charges from +3 to −1 were calculated, in a supercell of 56 atoms whose images lie 11.0 Å apart. There, at one mean-value k-point, away from Γ, VASP relaxed 19 defect structures with PBEsol, and then, with r²SCAN+rVV10, the best at each charge that the defect held. A relaxation stops, often at its first step in the second functional, once it is predicted to gain under 4 meV more in the first or 8 meV in the second, and that gain is counted. One that runs out of steps may have up to 50 meV left. The size correction (after Kumagai and Oba) uses a static permittivity of 10.1 to 16.7 by axis, from our DFT code's perturbation theory with r²SCAN. That functional gives this crystal a direct gap of only 0.50 eV, so the permittivity is a rough one, from a coarse k-mesh that avoids the points of high symmetry. Of three sites it is on the one that is lowest at a charge of +1, by 0.64 and 0.70 eV in PBEsol. Its other charges were started only there, and on another site its levels may differ.", "The band edges are HSE06's, by our DFT code, 0.9 eV apart. Aligned by the mean electrostatic potential, HSE06's valence-band top lies 0.29 eV below r²SCAN+rVV10's, and its conduction-band bottom 0.19 eV above r²SCAN+rVV10's, whose gap is 0.43 eV with the supercell's settings. Unless it is said below, a deep level stays put while those edges move, so its depth changes by that edge's shift.", "The defect's levels aren't settled, since at a charge of +3 the whole cell rearranged. Started from the same rearrangement, the perfect supercell gains nothing that matters in PBEsol, so the rearrangement is the defect's own, and reaches too far for this cell.", "The study goes on without counting those runs of the defect, so none of the numbers below is settled. That leaves no calculated state at a charge of +3, though one there may be stable. It may lie far lower, so any formation energy below may be far too high, and any charge beyond those that were calculated is a guess. As the Fermi level rises through the gap, the defect's charge goes from +1 to 0. (+1/0) isn't settled: at a charge of 0, not every starting structure settled in the search for a distortion that traps its electron. It isn't known whether the defect can turn negative.", "At a charge of +1, it has 2 In at 2.67 Å, where Se had 2 In at 2.52 Å, and lies 0.3 Å off the site.", "Formation energy, not settled: 0.00 eV with the Fermi level in mid-gap (−0.46 eV at the valence-band top and 0.44 eV or less at the conduction-band bottom), under the conditions of growth that favour the defect most, with chemical potentials, counted from the elements at 0 K, of −1.23 eV for Br and −0.75 eV for Se, in equilibrium with solid In₂Se₃ (structure by analogy), solid InSe from the Materials Project and solid InSeBr (structure by analogy). Where the energy is below zero, the defect would form until it had moved the Fermi level. These energies put the crystal 18 meV per atom above its competing phases of other formulas, which is within the functional's error, so it is taken as level with them, which narrows the chemical potentials' range or fixes them.", "At a charge of +3 at least one starting structure didn't settle, or rearranged the whole cell, and is left out.", "These further numbers aren't settled. A state at a charge of +3 isn't counted, since the whole cell rearranged. A state at a charge of 0 isn't counted, since a carrier might trap itself more deeply. If they are counted, then by r²SCAN+rVV10's own states, at +3, +1, 0 and −1, (+3/+1) lies 0.16 eV above the valence-band top, and (+1/0) lies 0.42 eV inside the conduction band.", "The remaining notes are on the crystal's structure and ground state.", "In r²SCAN+rVV10, a gap as narrow as this crystal's is often half the real one, or less."]}, "run_times": {"this_property": ["Our DFT code, r²SCAN single point, 2 runs (7 atoms): 6 s (48 k-points) and 22 s (200 k-points) on 4 vCPUs (Intel Xeon).", "Our DFT code, r²SCAN single point with band energies, 3 runs (7 atoms): from 18 s (120 k-points, bands at 16 k-points) to 27 s (120 k-points, bands at 194 k-points) on 4 vCPUs, summing to 69 s.", "Our DFT code, HSE06 single point with band energies (7 atoms, 80 k-points, bands at 1 k-point): 2.5 min on 16 vCPUs (AMD EPYC).", "Our DFT code, r²SCAN DFPT permittivity and Born charges with their ground state (7 atoms, 48 k-points): 6.0 min on 4 vCPUs (Intel Xeon Platinum 8488C).", "Our DFT code, r²SCAN DFPT Γ-point phonons with their ground state (7 atoms, 48 k-points): 37 min on 4 vCPUs (Intel Xeon).", "pydefect, finite-size charge corrections, 19 runs: 2 s each on 4 vCPUs (AMD EPYC), summing to 38 s.", "Its runs, timed or not, include those on the perfect crystal, and any on an element, but not those behind its hull of competing phases."]}}